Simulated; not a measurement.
{"formula": "Ba2MgC6O6N6", "space_group": "R-3", "property": "surface energy and band edges", "of": {"face": "(0 1 -1 2)", "termination": "O (out of CO), with Ba at 0.80 Å, C (out of CO) at 1.00 Å and N at 1.26 Å beneath it as cut"}, "method": {"name": "r²SCAN on a slab, with HSE06 for the band edges that are marked so", "program": "dft", "known_error": "In our tests on ten faces, ionisation energies were on average 0.4 eV off in HSE06 and 0.8 in r²SCAN, and up to 1.1 and 1.7 too low (MgO), and seven faces' affinities 0.3 and 0.4 eV off on average, and up to 0.9 and 1.2; the surface energy is untested."}, "notes": ["The band edges are the crystal's own, and leave out the face's states in the gap.", "The cut isn't flat, but goes round some atoms.", "The cut breaks 8.2 Ba–O (2.87 to 2.93 Å), 4.1 Ba–N (2.82 Å) and 4.1 Mg–O (2.12 Å) bonds per nm², for the two new faces together.", "The slab is bare and stoichiometric. A learned potential (PET-OMat) chose its cut and starting positions, from which r²SCAN relaxed it, with its middle held. A reconstruction may have been missed.", "The remaining notes are on the crystal's structure and ground state.", "The gap in r²SCAN is typically 20 to 30% too narrow, by our tests."], "structure": {"cell": {"a": 6.986, "c": 16.975}, "sites": [["Ba", "6c", 0, 0, 0.216], ["Mg", "3a", 0, 0, 0], ["C", "18f", 0.0583, 0.2121, 0.5896], ["O", "18f", 0.0265, 0.7772, 0.0778], ["N", "18f", 0.0595, 0.219, 0.4101]], "relaxed_in": "r²SCAN", "starting_structure": "a measured one from the Crystallography Open Database", "slab": {"atoms": 105, "thickness_A": 24.6, "surface_cell": {"a": 6.99, "b": 6.95, "gamma": 90.0}}}, "values": {"surface_energy_J_per_m2": 0.66, "ionisation_energy_eV": 6.44, "electron_affinity_eV": 1.69, "ionisation_energy_hse06_eV": 7.05, "electron_affinity_hse06_eV": 1.36, "gap_at_face_eV": 4.16, "filled_surface_states_above_valence_top_eV": 0.59, "tensile_surface_stress_averaged_over_directions_N_per_m": 1.5, "outer_atoms_move_out_from_slab_middle_A": {"O": 0.08}}, "ground_state": {"method": "r²SCAN", "program": "dft", "energy_above_hull_meV_per_atom": 2, "magnetic_order": "none"}, "run_times": {"this_property": ["The learned potential PET-OMat, first guess at the structure, which DFT may not use (21 atoms): 7 s on 4 vCPUs (Intel Xeon).", "The learned potential PET-OMat, screening and relaxations of candidate slabs, 3 runs (at most 128 atoms): from 2.3 min (1 face) to 11 min (13 faces) on 16 vCPUs, summing to 17 min.", "r²SCAN relaxation in a fixed cell (42 atoms, 9 k-points, cell with vacuum, 6 steps): 30 s on 4 vCPUs (Intel Xeon Platinum 8488C).", "r²SCAN relaxation in a fixed cell, 4 runs (9 k-points, cell with vacuum): from 16 s (63 atoms, 2 steps) to 72 s (63 atoms, 7 steps) on 16 vCPUs (AMD EPYC), summing to 3.0 min.", "r²SCAN single point, 5 runs: from 7 s (21 atoms, 45 k-points) to 23 s (42 atoms, 9 k-points, cell with vacuum) on 4 vCPUs, summing to 77 s.", "r²SCAN single point, 5 runs (cell with vacuum): from 14 s (42 atoms, 9 k-points) to 30 s (105 atoms, 9 k-points) on 16 vCPUs (AMD EPYC), summing to 96 s.", "r²SCAN single point with band energies, 2 runs (9 k-points, cell with vacuum): 17 s (63 atoms, bands at 8 k-points) and 96 s (105 atoms, bands at 20 k-points) on 16 vCPUs (AMD EPYC).", "r²SCAN single point with band energies (21 atoms, 3×3×3 k-mesh, bands at 1 k-point): 8 s on 4 vCPUs (AMD EPYC).", "HSE06 single point with band energies (21 atoms, 3×3×3 k-mesh, bands at 2 k-points): 22 s on 16 vCPUs (AMD EPYC).", "HSE06 single point, 2 runs (4 k-points, cell with vacuum): 2.0 min (42 atoms) and 17 min (63 atoms) on 16 vCPUs (AMD EPYC).", "Together these used 12 vCPU-hours.", "These runs were for 3 cuts of its faces together."]}}